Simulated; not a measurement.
{"step": "H2* → 2 H*", "covered_by": "CH2CHCH2*, 3 in the cell, or 2.7 a nm²", "face": "Mo(321)", "about": "Part of a network of reactions for the thermal atomic layer deposition of Mo on itself. The slab was cut from the crystal at rev-vdW-DF2's lattice (a = 3.149 Å), and is 8.2 Å thick, with its lowest 45% of atoms held. It has narrow (110) terraces, between close-packed steps. In rev-vdW-DF2's tests of this slab with Cl, CO and an adatom, a finer k-mesh than the energies' moved an energy of adsorption by up to 0.02 eV (0.9%), a wider cell (where the site was the same) by 0.010 eV (0.5%), and more held layers by 0.007 eV (0.4%), where the percentages are of those energies' mean size.", "method": "Plane-wave PAW DFT in our DFT code. rev-vdW-DF2 made the structures and vibrations, from starts that learned potentials proposed, and r²SCAN+rVV10, optB88-vdW and RPBE are single points on those structures. optB88-vdW is close kin to rev-vdW-DF2, so their agreement shows little. RPBE has no dispersion, so it binds large fragments too weakly, to the slab and to each other. A star marks what is adsorbed. Energies are electronic, with no zero-point energy unless they say so. PET-MAD ran with D3 dispersion. The slab is Mo66, with its lowest 30 atoms held, in a cell of 1.11 nm² by 25 Å, with a dipole correction. Its k-mesh is 2×2 shifted for structures and 3×3 for energies, which are extrapolated from a Gaussian smearing of 0.2 eV. Each energy had a search for lower electronic states. rev-vdW-DF2's also tested for a magnet, and the other methods have spin only where it found one. In a bond or a structure the slab's atoms are marked (s) and the layer's (l), and z is from the slab's highest atom under the layer alone. Atoms count as bonded within 1.22 times the sum of their covalent radii plus 0.1 Å, and hollows of different stacking aren't told apart. Wavenumbers are with the slab held still, so by the reduced mass the stretch of a bond to one of its atoms is too low, by up to about half where that atom is much the lighter. The layer is held still too, so the stretch of a heavy atom's bond to one of its light atoms can be several times too low. The layer's copies are spectators, and whatever the equation names is added to them. Every structure has that same count, which stay whole on the slab but are arranged anew, and its energy is taken against the layer alone, as its own search arranged it, which needn't be the lowest way. What is added can squeeze the spectators into the rest of a small cell, which can cost more than on a wide face at this coverage. Only a metal atom that is added, bare or in a complex, may bond to spectators, and not if one of its ligands is their like. Any other bond to one counts as another species, and so as another step. Whether such a layer would form, or last at a process's temperature, isn't tested here. Each reactant and product is at its lowest found, in a cell of its own with the whole layer. But H2* was sought by landing the free molecule, so a lower form may lie behind a barrier. A path may pass through such a form, and the values still count from the given one.", "the_layer_alone_in_rev-vdW-DF2": {"copies_by_their_bonds": {"C to 1 Mo; C to 2 Mo; C to 3 Mo; H to 1 Mo (×2)": 3}}, "search": "The learned potential PET-MAD began 18 scans and 40 guesses with the bonds half made, tried tops in 112 further arrangements of the spectators, and refined the lowest. DFT tried 3 of its lowest paths, and a lower one may exist. Moves between sites, of the spectators too, are taken to be faster than the step.", "known_errors": ["Against 15 barriers of small molecules on Ru, Rh, Ir and NiAl, derived from measurements (three are those of functionals that match molecular beams, one of them RPBE), the mean absolute error was 0.41 eV (46% of the mean size) in rev-vdW-DF2, 0.50 (55%) in r²SCAN+rVV10, 0.35 (39%) in optB88-vdW and 0.16 (18%) in RPBE. On average rev-vdW-DF2 put the 7 from the gas 0.56 eV (77%) too low, the 5 splittings on the surface 0.29 eV (31%) too low and the 3 recombinations 0.28 eV (22%) too high. In rev-vdW-DF2, 29 differences between them of over 0.2 eV (0.87 on average) were 58% off, and 86% had the right sign. So rev-vdW-DF2 missed our pass mark (0.2 eV and 25%, with differences under 50% off and 85% right in sign). RPBE met it. Trends between faces are barely tested. No measured case had a halogen, a precursor or a large ligand, or was on Mo or a silicide.", "That check is of clean faces. Among spectators only two values were checked, water's binding among O on Ru and CO's barrier to burning among O on Rh (with 0.44 of a layer, against the measured 0.5), and the mean absolute error was 0.18 eV (20% of the mean size) in rev-vdW-DF2, 0.33 (37%) in r²SCAN+rVV10, 0.18 (21%) in optB88-vdW and 0.27 (30%) in RPBE. These are too few for a pass.", "A lower arrangement may exist. A fragment that is no step's reactant has seldom had such a start.", "Of 161 random states and tops on covered faces, a search twice as long from another seed found one lower by over 0.1 eV for 29 (18%), by 1.12 eV at most, and only a higher one for 25. It found one for 1 of the 2 that had none.", "In 14 random cases with no spin in the narrower cells, VASP's r²SCAN+rVV10 gave the saddles' heights over their two ends within 0.008 eV of this program's on average (1.0% of their mean size), and 0.04 eV at worst."], "outcome": "The top is a saddle that was converged on DFT's forces, with a negative curvature along its mode. DFT relaxations from its two sides gave the structures before and after it. Those could stop at 0.05 eV/Å, so either may be a shelf and no true minimum.", "top_above_the_reactants_eV": {"covered": {"rev-vdW-DF2": 0.06, "r²SCAN+rVV10": 0.05, "optB88-vdW": 0.08, "RPBE": 0.08, "range": "0.03 eV, of values near zero (0.03 eV without RPBE)"}, "clean": {"rev-vdW-DF2": 0.04, "r²SCAN+rVV10": 0.01, "optB88-vdW": 0.05, "RPBE": 0.03}}, "top_above_the_free_molecule_eV": {"covered": {"rev-vdW-DF2": -0.16, "r²SCAN+rVV10": -0.24, "optB88-vdW": -0.18, "RPBE": 0.04, "range": "0.28 eV, 181% of their mean size (0.08 eV without RPBE)", "signs": "differ, but only by RPBE's"}, "clean": {"rev-vdW-DF2": -0.4, "r²SCAN+rVV10": -0.56, "optB88-vdW": -0.35, "RPBE": -0.24}}, "top_above_the_products_eV": {"covered": {"rev-vdW-DF2": 1.3, "r²SCAN+rVV10": 1.41, "optB88-vdW": 1.19, "RPBE": 1.19, "range": "0.22 eV, 17% of their mean size (0.22 eV without RPBE)"}, "clean": {"rev-vdW-DF2": 1.13, "r²SCAN+rVV10": 1.23, "optB88-vdW": 1.15, "RPBE": 1.13}}, "reaction_energy_eV": {"covered": {"rev-vdW-DF2": -1.24, "r²SCAN+rVV10": -1.37, "optB88-vdW": -1.11, "RPBE": -1.11, "range": "0.26 eV, 22% of their mean size (0.26 eV without RPBE)", "signs": "agree"}, "clean": {"rev-vdW-DF2": -1.09, "r²SCAN+rVV10": -1.22, "optB88-vdW": -1.1, "RPBE": -1.1}}, "rise_of_the_top_from_the_clean_face_eV": {"rev-vdW-DF2": 0.24, "r²SCAN+rVV10": 0.32, "optB88-vdW": 0.17, "RPBE": 0.28, "range": "0.15 eV, 59% of their mean size (0.15 eV without RPBE)", "signs": "agree"}, "entrance": "PET-MAD pressed the molecule through the layer onto the slab and lifted it off in several ways, and DFT relaxed only the highest point of the lowest one or two, with the height of its centre held and springs that keep its bonds from stretching far, which can raise it. A point whose layer then moved by over 0.8 Å is passed over, so the easiest way in may be lower. It lay 4.5 Å from the slab, and at -0.05 eV against the free molecule in rev-vdW-DF2. So no clear barrier over the gas was seen, but the potential may hide one further in.", "rates": {"about": "By transition-state theory, at kT/h over the highest in free energy of the top and the two sides, with no tunnelling, diffusion or count of equivalent paths. Where two fragments meet, a constant is per site, and is to be multiplied by both coverages. The adsorbate's atoms vibrate harmonically on a rigid slab, with imaginary modes and those under 50 cm⁻¹ raised to that, which understates the entropy of what is loosely bound. They leave out the layer's own vibrations and the entropy of its arrangements.", "°C": [200, 300, 400], "forward": {"rev-vdW-DF2_zero_point_change_to_the_top_eV": -0.09, "rev-vdW-DF2_prefactor_over_the_top_at_300_°C_per_s": "4.8e+12", "log10_rate_constant_per_s": {"rev-vdW-DF2": [13.0, 13.0, 12.9], "r²SCAN+rVV10": [13.0, 13.1, 13.0], "optB88-vdW": [12.7, 12.7, 12.8], "RPBE": [12.8, 12.8, 12.8], "range": [0.3, 0.4, 0.2], "range_without_RPBE": [0.3, 0.4, 0.2]}}, "backward": {"rev-vdW-DF2_zero_point_change_to_the_top_eV": -0.07, "rev-vdW-DF2_prefactor_over_the_top_at_300_°C_per_s": "2.5e+13", "log10_rate_constant_per_s": {"rev-vdW-DF2": [0.2, 2.6, 4.3], "r²SCAN+rVV10": [-1.2, 1.6, 3.4], "optB88-vdW": [1.3, 3.5, 5.1], "RPBE": [1.4, 3.6, 5.1], "range": [2.6, 2.0, 1.7], "range_without_RPBE": [2.5, 1.9, 1.7]}}, "from_the_gas": {"about": "Of an ideal gas that is trapped at every collision, and then either leaves or takes this step, on 15 sites a nm². It assumes a free way to where the path begins, which may be a ready hole in the layer, so the real chance may be orders of magnitude lower.", "collisions_per_site_and_s_at_10_Pa": [57000.0, 52000.0, 48000.0], "log10_chance_per_collision_if_the_way_in_is_free": {"rev-vdW-DF2": [-0.1, -0.2, -0.3], "r²SCAN+rVV10": [0.0, -0.1, -0.1], "optB88-vdW": [-0.1, -0.2, -0.3], "RPBE": [-1.7, -1.6, -1.5], "range": [1.7, 1.5, 1.4], "range_without_RPBE": [0.1, 0.1, 0.2]}}}, "in_rev-vdW-DF2": {"apart": {"H2*": "H to 1 Mo (×2)", "H*": "H to 3 Mo"}, "along_the_path": {"before": {"eV_against_the_top_on_the_structures_mesh": -0.06, "parting_H1–H2_Å": 0.86, "bonded": "H to 1 Mo (×2)"}, "top": {"eV_against_the_top_on_the_structures_mesh": 0.0, "parting_H1–H2_Å": 1.12, "bonded": "H to 1 Mo (×2)"}, "after": {"eV_against_the_top_on_the_structures_mesh": -0.88, "parting_H1–H2_Å": 2.82, "bonded": "H to 3 Mo; H to 2 Mo"}}, "at_the_top": {"bonds_to_the_slab_Å": {"H1–Mo(s)": [1.8], "H2–Mo(s)": [1.84]}, "bader_charge_e": -0.39, "bader_charges_e": {"H1": -0.22, "H2": -0.17}, "work_function_eV": {"the_layer_alone": 3.6, "with_it": 3.75}, "wavenumbers_cm-1": "851i 281 354 528 1485 1653", "to_the_nearest_spectators_Å": ["H2–H(l) 3.19", "H1–H(l) 3.32", "H2–C(l) 3.58"], "structure_Å": "H1 0.00 0.00 0.92; H2 -0.27 -0.91 0.32; Mo(s) 0.37 0.40 -0.79; H(l) 2.53 -2.13 1.20; H(l) 2.16 1.82 2.67; C(l) -1.76 -3.77 1.87"}}, "doubts": ["Some of these results are doubtful; see the notes after them."], "notes_on_the_results": {"doubts": ["On PET-MAD 8 of 40 starts of H2* on the clean face broke up, so it may split as it lands. Its state is only the lowest that stayed whole."]}, "run_times": ["a search for a fragment's layers with the learned potential PET-MAD (162 atoms): 6,556 s on 16 vCPUs (AMD EPYC).", "anneals by molecular dynamics, and relaxations with a learned potential, and not DFT (90 atoms): 117 s on one shared H100.", "relaxations with a learned potential, and not DFT (90 atoms): 1 s on one shared H100.", "rev-vdW-DF2 relaxation of a slab in our DFT code, 4 runs (90 atoms): 252 to 466 s each on 16 vCPUs (Intel Xeon).", "rev-vdW-DF2 single point on a slab in our DFT code, with a search for lower electronic states, 4 runs (90 to 92 atoms): 73 to 850 s each on 16 vCPUs (AMD EPYC, Intel Xeon).", "a search for a fragment's poses with the learned potential PET-MAD (68 atoms): 191 s on 16 vCPUs (AMD EPYC).", "a search for a step's saddles with the learned potential PET-MAD, 2 runs (68 to 92 atoms): 224 to 1,799 s each on 16 vCPUs (AMD EPYC, Intel Xeon).", "a search for a fragment's poses among spectators with the learned potential PET-MAD (92 atoms): 890 s on 16 vCPUs (Intel Xeon).", "rev-vdW-DF2 search for a saddle and its ends in our DFT code, with the learned potential PET-MAD choosing the steps (92 atoms): 727 s on 16 vCPUs (AMD EPYC).", "r²SCAN+rVV10 single point on a slab in our DFT code, with a search for lower electronic states, 2 runs (90 to 92 atoms): 221 to 274 s each on 16 vCPUs (Intel Xeon).", "optB88-vdW single point on a slab in our DFT code, with a search for lower electronic states, 2 runs (90 to 92 atoms): 55 to 69 s each on 16 vCPUs (AMD EPYC).", "RPBE single point on a slab in our DFT code, with a search for lower electronic states, 2 runs (90 to 92 atoms): 40 to 47 s each on 16 vCPUs (AMD EPYC).", "rev-vdW-DF2 force constants of an adsorbate by finite differences in our DFT code (92 atoms): 181 s on 16 vCPUs (AMD EPYC)."]}